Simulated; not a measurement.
{"formula": "ZnAl2SeS3", "space_group": "P1", "property": "Seebeck coefficient against doping and temperature", "of": {"carriers": "holes"}, "method": {"name": "Boltzmann equation at a constant relaxation time, on r²SCAN's bands with spin–orbit coupling", "program": "The DFT code and BoltzTraP2 26.3.1", "known_error": "In our only tests with gaps over 1 eV in r²SCAN, on three oxides and TiCoSb, whose gaps reach 2.2 eV, it fell short of all 14 measured coefficients, typically by a third."}, "notes": ["BoltzTraP2 interpolated the bands from 556 k-points that symmetry leaves distinct, and misses further points near the edges by about 1 meV.", "Each mass is that of one parabolic band with as many holes and the same conductivity or Seebeck coefficient.", "The values without an axis are for grains of all orientations side by side. In so low a symmetry the axes are the conductivity's principal ones, which are found anew at each doping and temperature.", "While one sign of carrier conducts, the coefficient depends on how the relaxation time changes with energy, and not on its length. The second set of values has scattering in proportion to the density of states, which in doped crystals missed measurements by more, nearly always falling short, and sometimes had the wrong sign.", "Doping only moves the Fermi level in the static crystal's bands, which is crude at 10²¹ per cm³. Phonon drag and polarons are left out, and whether the crystal can be so doped or so heated isn't calculated.", "The remaining notes are on the crystal's structure and ground state.", "The gap in r²SCAN is typically 20 to 30% too narrow, by our tests."], "caution": "Some of these results are doubtful; see the notes after them.", "values": {"net_doping_per_cm3": [1e+18, 1e+19, 1e+20, 1e+21], "seebeck_coefficient_microvolt_per_K": {"300 K": [625, 428, 244, 110], "600 K": [741, 543, 347, 164], "900 K": [790, 592, 394, 202]}, "seebeck_coefficient_with_scattering_by_density_of_states_microvolt_per_K": {"300 K": [529, 332, 149, 40], "600 K": [648, 450, 256, 94], "900 K": [718, 520, 324, 144]}, "seebeck_coefficient_by_axis_microvolt_per_K": {"best conducting": {"300 K": [627, 430, 246, 106], "600 K": [734, 535, 339, 153], "900 K": [774, 575, 377, 182]}, "second": {"300 K": [608, 411, 228, 107], "600 K": [743, 545, 350, 177], "900 K": [807, 609, 412, 224]}, "third": {"300 K": [662, 466, 284, 151], "600 K": [800, 602, 406, 222], "900 K": [856, 658, 461, 268]}}, "conductivity_over_relaxation_time_1e18_per_ohm_m_s": {"300 K": [0.019, 0.19, 1.9, 16], "600 K": [0.015, 0.15, 1.4, 13], "900 K": [0.011, 0.11, 1.1, 10]}, "conductivity_over_relaxation_time_by_axis_1e18_per_ohm_m_s": {"best conducting": {"300 K": [0.042, 0.42, 4.1, 35], "600 K": [0.032, 0.32, 3.1, 27], "900 K": [0.023, 0.23, 2.3, 20]}, "second": {"300 K": [0.013, 0.13, 1.2, 8.8], "600 K": [0.0089, 0.089, 0.88, 7.6], "900 K": [0.0073, 0.072, 0.72, 6.6]}, "third": {"300 K": [0.0032, 0.032, 0.32, 3.5], "600 K": [0.0037, 0.037, 0.37, 3.8], "900 K": [0.0039, 0.039, 0.39, 3.9]}}, "fermi_level_below_the_valence_band_top_eV": {"300 K": [-0.12, -0.06, 0.01, 0.11], "600 K": [-0.31, -0.19, -0.07, 0.07], "900 K": [-0.53, -0.35, -0.17, 0.02]}, "conductivity_mass_in_electron_masses": {"300 K": [1.5, 1.5, 1.5, 1.8], "600 K": [1.9, 1.9, 1.9, 2.2], "900 K": [2.5, 2.5, 2.5, 2.8]}, "seebeck_mass_in_electron_masses": {"300 K": [2.8, 2.8, 3.0, 4.0], "600 K": [3.4, 3.4, 3.4, 3.5], "900 K": [3.3, 3.3, 3.3, 3.2]}, "highest_power_factor_over_relaxation_time_1e10_W_per_m_K2_s": {"300 K": 19, "600 K": 35, "900 K": 42}, "doping_at_that_power_factor_per_cm3": {"300 K": 9e+20, "600 K": 9e+20, "900 K": 1e+21}, "seebeck_coefficient_at_that_power_factor_microvolt_per_K": {"300 K": 118, "600 K": 170, "900 K": 202}, "gap_of_these_bands_eV": 3.34}, "structure": {"cell": {"a": 5.372, "b": 5.39, "c": 6.426, "alpha": 113.88, "beta": 114.01, "gamma": 90.69}, "sites": [["Zn", "1a", 0, 0, 0], ["Al", "1a", 0.5086, 0.491, 0.0001], ["Al", "1a", 0.7641, 0.2562, 0.5094], ["Se", "1a", 0.3849, 0.8654, 0.2738], ["S", "1a", 0.1333, 0.1308, 0.7469], ["S", "1a", 0.6261, 0.6108, 0.747], ["S", "1a", 0.875, 0.3784, 0.2555]], "relaxed_in": "r²SCAN", "starting_structure": "a calculated one from the Open Quantum Materials Database"}, "ground_state": {"method": "r²SCAN", "program": "dft", "energy_above_hull_meV_per_atom": 8, "magnetic_order": "none"}, "notes_on_the_results": {"notes": ["The bands have a gap of 3.34 eV, against a gap of 3.34 eV without spin–orbit coupling.", "Within 0.3 eV of their top, the valence bands have maxima at the zone-boundary point k = (0.5, −0.5, 0) (one valley), at Γ (one valley, 0.07 eV lower), at the zone-boundary point k = (0.5, 0.5, −0.5) (one valley, in one spin–orbit branch, 0.13 eV lower) and at Γ (one valley, 0.20 eV lower). Here k is in the reciprocal axes of the conventional cell. Valleys with a barrier of under 15 meV between them count as one. Where the coupling parts the spins, a valley that is named for a point may lie beside it.", "The highest power factor is sought among the dopings of 10¹⁷ to 10²¹ per cm³ that give the coefficient the carriers' own sign, and leave the Fermi level within 0.5 eV of the gap. At 900 K it is still rising at one of those limits."]}, "run_times": {"this_property": ["r²SCAN+SOC single point with band energies, 3 runs (7 atoms, 72 k-points): from 14 s (bands at 148 k-points) to 24 s (bands at 140 k-points) on 16 vCPUs, summing to 62 s.", "BoltzTraP2, band interpolation and Boltzmann transport (7 atoms, 16 bands, 556 irreducible k-points): 15 s on 4 vCPUs (Intel Xeon).", "BoltzTraP2, band interpolation and search for valleys (7 atoms, 16 bands, 556 irreducible k-points): 9 s on 4 vCPUs (Intel Xeon).", "Together these used 18 vCPU-minutes."]}}